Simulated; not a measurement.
{"formula": "Ca2BiGaO6", "space_group": "P2_1/c", "property": "point defect", "of": {"defect": "interstitial H"}, "method": {"name": "r²SCAN supercell at one k-point, searched from several starting structures in PBEsol, corrected for its size, and set against HSE06's band edges", "program": "VASP 6.6.1, with our DFT code for the band edges and the permittivity, and pydefect 0.10.1 for the correction", "known_error": "Hydrogen's levels were 0.07 eV from measured ones on average in eight semiconductors; formation energies were 0.5 eV off for Schottky and Frenkel pairs, nearly all in halides, and a like calculation of neutral oxygen vacancies was 0.8 eV off."}, "notes": ["Charges from +1 to −1 were calculated, in a supercell of 80 atoms whose images lie 11.0 Å apart. There, at one mean-value k-point, away from Γ, VASP relaxed eleven defect structures with PBEsol, and then, with r²SCAN, the best at each charge that the defect held. A relaxation stops, often at its first step in the second functional, once it is predicted to gain under 4 meV more in the first or 8 meV in the second, and that gain is counted. One that runs out of steps may have up to 50 meV left. The size correction (after Kumagai and Oba) uses a static permittivity of 17 to 24 by axis.", "Only its likeliest places were calculated, so a lower one may have been missed. Only the nearest neighbours are listed, so longer bonds may be left out. In such a compound of Bi, HSE06's gap may be too wide as well as too narrow, and the levels' depths err with it. The edges' error also passes into the formation energies of charged states, and of those with a shallow or localised carrier.", "The remaining notes are on the crystal's structure and ground state.", "The gap in r²SCAN is typically 20 to 30% too narrow, by our tests."], "caution": "Some of these results are doubtful; see the notes after them.", "structure": {"cell": {"a": 5.487, "b": 5.65, "c": 9.539, "beta": 124.71}, "sites": [["Ca", "4e", 0.2663, 0.0554, 0.7512], ["Bi", "2a", 0, 0, 0], ["Ga", "2d", 0.5, 0, 0.5], ["O", "4e", 0.1553, 0.0369, 0.2575], ["O", "4e", 0.2585, 0.6955, 0.0529], ["O", "4e", 0.3626, 0.2083, 0.0536]], "relaxed_in": "r²SCAN", "starting_structure": "a calculated one from the Alexandria database"}, "values": {"host_band_gap_eV": 2.75, "stable_charges": [1, 0], "further_charges_may_be_stable": true, "transition_levels": [{"charges": "+1/0", "above_valence_band_eV": null, "below_conduction_band_eV": null}], "formation_energy_with_fermi_level_at_valence_band_top_eV": {"+1": -1.05, "0": null, "-1": 4.86}, "formation_energy_with_fermi_level_in_mid_gap_eV": 0.32, "growth_for_these_energies": {"chemical_potentials_from_elements_at_0_K_eV": {"H": -1.71}, "in_equilibrium_with": ["the phases into which the crystal would decompose, in its place", "solid Ca₄Bi₂O₉ (structure by analogy)", "solid Ca₂Bi₂O₇ (structure by analogy)", "solid CaGa₂O₄ from the Materials Project", "solid Bi₂Ga₄O₉ from the Materials Project", "solid Ca₂Ga₃O₅(OH)₃ (structure by analogy)"]}}, "ground_state": {"method": "r²SCAN", "program": "our DFT code", "energy_above_hull_meV_per_atom": 8, "magnetic_order": "none"}, "notes_on_the_results": {"notes": ["Aligned by the mean electrostatic potential, HSE06's valence-band top lies 0.78 eV below r²SCAN's, and its conduction-band bottom 0.08 eV above r²SCAN's, whose gap is 1.89 eV with the supercell's settings. These values leave out spin–orbit coupling, which widens the ground state's gap by 0.02 eV. Unless it is said below, a deep level stays put while those edges move, so its depth changes by that edge's shift.", "The level (+1/0) isn't settled: at a charge of 0, the search for a trapped electron found only one that has at most a quarter of its orbital on any one atom, and whose depth this method can't give. Such a carrier can still be a small polaron that one atom shares with its neighbours. By r²SCAN or r²SCAN+rVV10, with the self-interaction taken out, most that we examined had over two thirds of their orbital on seven atoms. It isn't known whether the defect can turn negative.", "At a charge of +1, it has 1 O at 1.00 Å.", "At a charge of −1 it or the atoms near it can rearrange, but the best such structure that was found misses being stable by 0.44 eV where it comes nearest: it has 1 O at 1.01 Å.", "By these energies the crystal can't form from O₂ at 1000 K and 1 bar (−1.10 eV for O), so, of the growths that its competing phases allow, the one that needs the least of that gas is taken, whether or not it is the best. These energies put the crystal 8 meV per atom above its competing phases of other formulas, which is within the functional's error, so it is taken as level with them, which narrows the chemical potentials' range or fixes them. From H₂ gas at 1000 K and 1 bar, whatever else that would form, H⁺ costs −2.05 eV with the Fermi level at the valence-band top.", "These further numbers aren't settled. A state at a charge of 0 isn't counted, since a carrier might trap itself more deeply. If it is counted, then by r²SCAN's own states, at +1, 0 and −1, (+1/0) lies 0.25 eV inside the conduction band. A carrier in a wide orbital is counted from its band edge there, and moves with it from r²SCAN to HSE06. The energy of an electron in a wide orbital depends on the cell. At its one k-point, the perfect crystal's lowest empty level lies 0.37 eV above the conduction-band bottom. At a charge of 0 the search for a trapped electron found one that is bound by 0.33 eV, but only 22% of it lies on its leading atom. The distortion that traps the electron costs 0.77 eV, so that its light would peak at 1.64 eV.", "These numbers aren't settled, and are only for information. With the Fermi level at the valence-band top, the formation energy came out at 1.67 eV or less at a charge of 0. A bound isn't a run's energy, but that of the next charge with a weakly bound carrier added.", "Steam and hydrogen's other gaseous compounds are counted only as solids at 0 K, so in a crystal that hydrogen reduces easily the true formation energy is higher. With the Fermi level less than 1.05 eV above the valence-band top its energy is below zero, so it would form until it had pushed the Fermi level back."]}, "run_times": {"this_property": ["Our DFT code, r²SCAN single point (20 atoms, 36 k-points): 17 s on 4 vCPUs (Intel Xeon).", "Our DFT code, HSE06 single point with band energies (20 atoms, 40 k-points, bands at 3 k-points): 2.1 min on 16 vCPUs (Intel Xeon).", "Our DFT code, r²SCAN single point with band energies (20 atoms, 72 k-points, bands at 4 k-points): 31 s on 4 vCPUs (Intel Xeon).", "Our DFT code, r²SCAN DFPT Γ-point phonons, permittivity and Born charges with their ground state (20 atoms, 75 k-points, further k-points of its own for the field's response): 2.8 min on 16 vCPUs (Intel Xeon).", "pydefect, finite-size charge corrections, 14 runs: 1 to 3 s each on 4 vCPUs (AMD EPYC), summing to 33 s.", "Its runs, timed or not, include those on the perfect crystal, and any on an element, but not those behind its hull of competing phases."]}}